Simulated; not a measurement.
{"formula": "SbOF3", "space_group": "P-1", "property": "surface energy and band edges", "of": {"face": "(0 1 0)", "termination": "2 F, with Sb at 0.96 Å beneath it as cut"}, "method": {"name": "r²SCAN+rVV10 on a slab, with HSE06 for the band edges that are marked so", "program": "dft", "known_error": "In our tests on ten faces, ionisation energies were on average 0.4 eV off in HSE06 and 0.8 in r²SCAN, and up to 1.1 and 1.7 too low (MgO), and seven faces' affinities 0.3 and 0.4 eV off on average, and up to 0.9 and 1.2; the surface energy is untested."}, "notes": ["Layers, chains or molecules can stay where the learned potential left them, with forces under the limit, so the outer atoms' moves are unsure.", "The cut breaks 4.9 Sb–F (2.08 Å) bonds per nm², for the two new faces together.", "The slab is bare and stoichiometric. A learned potential (PET-OMat) chose its cut and starting positions, from which r²SCAN+rVV10 relaxed it, with its middle held. A reconstruction may have been missed.", "The values leave out spin–orbit coupling.", "The remaining notes are on the crystal's structure and ground state.", "The gap of a halide in r²SCAN+rVV10 is typically 25 to 35% too narrow, by our tests."], "caution": "The crystal's structure or ground state is in some doubt; see the notes after the results.", "values": {"surface_energy_J_per_m2": 0.27, "ionisation_energy_eV": 9.97, "electron_affinity_eV": 6.31, "ionisation_energy_hse06_eV": 10.98, "electron_affinity_hse06_eV": 6.08, "gap_at_face_eV": 3.66, "tensile_surface_stress_averaged_over_directions_N_per_m": 0.3, "outer_atoms_move_out_from_slab_middle_A": {"F": {"least": -0.19, "greatest": 0.39}}}, "structure": {"cell": {"a": 5.428, "b": 7.787, "c": 8.277, "alpha": 95.44, "beta": 115.02, "gamma": 100.42}, "sites": [["Sb", "2i", 0.0284, 0.0281, 0.2103], ["Sb", "2i", 0.0877, 0.3159, 0.5736], ["O", "2i", 0.0314, 0.7688, 0.6785], ["O", "2i", 0.1288, 0.8903, 0.3969], ["F", "2i", 0.0641, 0.8587, 0.0159], ["F", "2i", 0.184, 0.4475, 0.8003], ["F", "2i", 0.2336, 0.559, 0.5192], ["F", "2i", 0.3437, 0.1038, 0.9061], ["F", "2i", 0.4011, 0.1293, 0.2699], ["F", "2i", 0.4458, 0.2766, 0.6463]], "relaxed_in": "r²SCAN+rVV10", "starting_structure": "a calculated one from the Alexandria database", "slab": {"atoms": 60, "thickness_A": 22.5, "surface_cell": {"a": 5.43, "b": 7.74, "gamma": 104.4}}}, "ground_state": {"method": "r²SCAN+rVV10", "program": "dft", "energy_above_hull_meV_per_atom": 33, "magnetic_order": "none"}, "notes_on_the_results": {"notes": ["The remaining notes are on the crystal's structure and ground state.", "The crystal's relaxation moved far from the starting structure.", "Another structure of this formula, one built by analogy with a form of IOF₃, in space group P2_12_12_1, whose strongest bonds, judged by their lengths, form a three-dimensional network, lies 27 meV per atom below the crystal."]}, "run_times": {"this_property": ["The learned potential PET-OMat, first guess at the structure, which DFT may not use (20 atoms): 11 s on 4 vCPUs (AMD EPYC).", "The learned potential PET-OMat, screening and relaxations of candidate slabs, 4 runs: from 1.8 min (at most 128 atoms, 1 face) to 8.7 min (at most 128 atoms, 13 faces) on 16 vCPUs, summing to 19 min.", "r²SCAN+rVV10 relaxation in a fixed cell, 8 runs (cell with vacuum): from 25 s (40 atoms, 9 k-points, 8 steps) to 53 s (100 atoms, 6 k-points, 5 steps) on 16 vCPUs (AMD EPYC), summing to 5.0 min.", "r²SCAN+rVV10 single point, 14 runs: from 8 s (20 atoms, 48 k-points) to 45 s (100 atoms, 9 k-points, cell with vacuum) on 16 vCPUs (AMD EPYC), summing to 4.1 min.", "r²SCAN+rVV10 single point (20 atoms, 54 k-points): 9 s on 16 vCPUs (AMD EPYC).", "r²SCAN+rVV10 single point with band energies, 4 runs (cell with vacuum): from 47 s (60 atoms, 12 k-points, bands at 29 k-points) to 87 s (100 atoms, 9 k-points, bands at 20 k-points) on 16 vCPUs (AMD EPYC), summing to 3.9 min.", "r²SCAN+rVV10 single point with band energies, 2 runs (20 atoms, bands at 1 k-point): 14 s (18 k-points) and 16 s (24 k-points) on 4 vCPUs (AMD EPYC).", "HSE06 single point with band energies (20 atoms, 18 k-points, bands at 1 k-point): 29 s on 16 vCPUs (AMD EPYC).", "HSE06 single point, 4 runs (cell with vacuum): from 49 s to 62 s (both of those: 40 atoms, 6 k-points) on 16 vCPUs (AMD EPYC), summing to 3.7 min.", "Together these used 9.7 vCPU-hours.", "These runs were for 4 cuts of its faces together."]}}